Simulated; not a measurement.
{"film": "amorphous Ga₂O₃", "defect": "one added H", "method": "Plane-wave PAW DFT in VASP 6.6.1, with the potentials In_d, Ga_d_GW, Zn, O and H, at 450 eV, in a periodic amorphous cell of about 72 metal atoms, made self-consistent at the one k-point (¼, ¼, ¼). Each run begins with a rough one in PBEsol, which in a charged cell gives a BRMIX warning, as it starts from neutral atoms. Every run is a single point at a structure that r²SCAN relaxed in our DFT code, in a cell that a learned potential had quenched. A defect's structure is a minimum from a search about one site. It needn't be the lowest there, nor its charge the stable one. The cell has one defect for about 100 O, and a uniform background cancels any charge. Its O are matched to the perfect film's by the least movement, which also names any vacant site, and a distance from the defect is from the nearest of that site and its H. r²SCAN and LAK are meta-GGAs, and HSE06 is a screened hybrid. A quadrupole coupling, as NMR sees it, is C_Q = eQV_zz/h, where V_zz is the largest principal value in size of the electric field gradient at the nucleus, with the atoms at rest and no spin. η is that tensor's asymmetry, from 0 to 1, and near 1 the sign of C_Q means little. Q is 2.85783 for ²H, −25.58 for ¹⁷O, 772 for ¹¹⁵In, 107 for ⁷¹Ga and 122 for ⁶⁷Zn, in mb (Pyykkö, Mol. Phys. 116, 1328, 2018), the last good to 8%. The cores are frozen, so their polarisation is left out. The atoms described are any H, any hydroxyl's O, the nearest metal to any H on metal and, where electrons are trapped, the nearby metal or pair of metals whose spheres gain most s electrons in r²SCAN. Beside an H, those must also match the metals that hold the electrons in our DFT code. If that leaves no O or no metal, the most changed one is added, which is that within 4 Å whose 1s level the defect moves most, up or down. In, Ga and Zn count as bonded to O within 2.65, 2.35 and 2.5 Å, and to H within 2.45, 2.2 and 2.25, and H to O within 1.3.", "film's_making": "The film is modelled by 8 cubic, periodic and stoichiometric cells of 180 atoms, with no surface and no hydrogen of their own. A learned potential cooled each from a melt, at 10 K/ps from 1,900 to 700 K, at no pressure. r²SCAN relaxed the cells to zero pressure, though a cube keeps a shear stress of about 1 GPa, and aged them: it put a vacancy (neutral, and +2) or a proton at each O, or a hydride beside each metal atom, relaxed, undid that and relaxed again, and kept any form that was over 0.04 eV lower with no O–O or metal–metal bond. A wider search can still find lower ones. A sputtered or ALD film isn't made so, and its structure may differ.", "known_errors": "Against PySCF's r²SCAN with all electrons in 11 small molecules, the gradients at In, Ga and Zn were on average 10 to 12% too small with the usual potentials, and 2 to 4% with semicore ones, which free the next s and p shells. With either they were about 4% too small at O, and 3% too large at H. In four cells of amorphous InGaZnO₄, semicore potentials raised In's by 10%, Ga's by 9% and Zn's by 4%. No value here is corrected for that. In five defects' cells with the usual potentials, a cutoff of 600 eV or four k-points moved an element's in r²SCAN by under 1% on average. No larger cell was tried, and no second code has repeated a film.", "lab_check": "Against seven measured couplings of Zn, Ga and O in crystalline oxides and hydroxides, r²SCAN's median miss was 20%, which misses our bar of 15%, LAK's 20% and HSE06's 18%. r²SCAN's were 20 to 26% too small at three Ga, 43% at the one Zn, and up to 17% too large at three O. With semicore potentials, which we tried afterwards, its median miss was 18%. We found none at In or H, or in a film.", "series": "Quadrupole couplings: added H atoms in amorphous Ga₂O₃", "cell": {"name": "cell 7, site 131", "atoms_with_no_defect": "Ga72 O108", "side_Å": 12.8, "film's_density_g/cm³": 5.26}, "charge": "+1", "hydrogen_is": "a hydroxyl", "atoms_within_4_Å_of_the_defect_or_described_below,_by_their_numbers_in_this_cell,_xyz_in_Å": "H 180: 0.00 0.00 0.00; O 95: -0.41 0.52 0.74; O 112: 0.56 -1.22 -1.04; O 117: 1.42 1.34 -1.13; Ga 58: 0.42 -0.19 2.36; Ga 24: -2.18 -0.48 0.96; O 133: -2.13 0.11 -1.17; Ga 59: 0.88 2.22 0.55; Ga 39: -0.93 -0.84 -2.16; Ga 37: 0.16 -2.55 0.25; Ga 14: 2.30 -0.40 -1.36; O 101: 1.83 1.10 1.70; O 175: 1.05 -1.85 1.74; O 80: -1.62 -2.20 0.38; O 148: -1.34 -0.97 2.72; Ga 0: -2.63 1.85 -1.25; O 99: -0.42 2.74 2.07; O 152: -3.06 1.20 1.10; O 168: 3.34 -1.00 0.10; O 179: -1.70 3.18 -0.32; Ga 65: -2.15 2.77 1.45; Ga 44: 3.45 0.26 1.57; O 77: -0.25 -0.35 -3.78; O 131: -1.67 -2.48 -2.59", "nuclei": [{"nucleus": "²H of atom 180", "is": "a hydroxyl's H", "neighbours_(and_how_many_O_each_metal_has)": "nearest O at 0.992 and 1.70 Å; its O has Ga at 1.96 Å (5 O), Ga at 2.05 Å (6 O), Ga at 2.14 Å (5 O)", "C_Q_MHz": {"r²SCAN": 0.207, "LAK": 0.204, "HSE06": 0.208}, "η": {"r²SCAN": 0.03, "LAK": 0.04, "HSE06": 0.03}}, {"nucleus": "¹⁷O of atom 95", "is": "a hydroxyl's O", "neighbours_(and_how_many_O_each_metal_has)": "Ga at 1.96 Å (5 O), Ga at 2.05 Å (6 O), Ga at 2.14 Å (5 O); H at 0.992 Å", "from_the_defect_Å": 0.99, "in_the_perfect_film": "Ga at 1.86 Å (5 O), Ga at 1.92 Å (6 O), Ga at 1.95 Å (5 O)", "moved_from_there_Å": 0.22, "in_the_perfect_film_in_r²SCAN": {"C_Q_MHz": 5.06, "η": 0.68}, "C_Q_MHz": {"r²SCAN": -4.23, "LAK": -4.56, "HSE06": -4.21}, "η": {"r²SCAN": 0.55, "LAK": 0.49, "HSE06": 0.55}}, {"nucleus": "⁷¹Ga of atom 58", "is": "the most changed metal within 4 Å", "neighbours": "O at 1.84, 1.88, 1.96, 1.96 and 2.02 Å; nearest metal Ga at 2.97 Å", "from_the_defect_Å": 2.41, "in_the_perfect_film": "O at 1.86, 1.87, 1.90, 1.98 and 2.05 Å; nearest metal Ga at 2.86 Å", "moved_from_there_Å": 0.05, "in_the_perfect_film_in_r²SCAN": {"C_Q_MHz": -14.0, "η": 0.77}, "C_Q_MHz": {"r²SCAN": 16.4, "LAK": 16.3, "HSE06": 16.5}, "η": {"r²SCAN": 0.63, "LAK": 0.66, "HSE06": 0.65}}], "other_atoms_within_4_Å": {"columns": "the atom (and its neighbours), its distance from the defect in Å, C_Q in MHz in the perfect film in r²SCAN, the same here in r²SCAN, LAK and HSE06, and η here in r²SCAN", "rows": ["O 112 (Ga3) 1.70 6.02 4.68 4.44 4.85 0.26", "O 117 (Ga3) 2.26 5.06 5.13 4.80 5.33 0.57", "Ga 24 (6 O) 2.43 18.4 -18.4 -18.7 -18.9 0.79", "O 133 (Ga3) 2.43 5.85 5.92 5.60 6.05 0.65", "Ga 59 (5 O) 2.45 -20.1 28.8 29.1 29.6 0.93", "Ga 39 (4 O) 2.50 -14.3 -15.1 -15.2 -15.7 0.44", "Ga 37 (4 O) 2.57 9.6 13.2 13.4 13.7 0.80", "Ga 14 (5 O) 2.70 5.0 -6.8 -7.0 -7.1 0.89", "O 101 (Ga3) 2.73 4.74 5.34 5.02 5.50 0.64", "O 175 (Ga3) 2.75 5.43 5.40 5.14 5.51 0.51", "O 80 (Ga3) 2.76 4.54 4.55 4.32 4.66 0.48", "O 148 (Ga3) 3.19 -4.71 5.02 4.70 5.10 0.79", "Ga 0 (4 O) 3.45 20.1 18.7 18.8 19.2 0.91", "O 99 (Ga3) 3.46 5.68 5.33 5.01 5.50 0.14", "O 152 (Ga3) 3.46 4.45 4.98 4.73 5.10 0.34", "O 168 (Ga3) 3.48 6.81 6.82 6.49 6.98 0.12", "O 179 (Ga3) 3.62 5.30 5.53 5.22 5.70 0.56", "Ga 65 (4 O) 3.80 20.3 16.9 17.0 17.8 0.40", "Ga 44 (4 O) 3.80 14.7 13.8 13.8 14.4 0.48", "O 77 (Ga3) 3.81 5.86 5.84 5.47 6.03 0.38", "O 131 (Ga3) 3.96 6.50 6.45 6.11 6.62 0.33"]}, "run_times": ["r²SCAN ground state, with core levels and field gradients, in VASP, 2 runs (180 to 181 atoms): 586 to 1,113 s each on 16 vCPUs (AMD EPYC).", "LAK ground state, with core levels and field gradients, in VASP (181 atoms): 714 s on 16 vCPUs (AMD EPYC).", "HSE06 ground state, with core levels and field gradients, in VASP (181 atoms): 2,829 s on 16 vCPUs (Intel Xeon)."]}